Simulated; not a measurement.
{"formula": "Mn7(HPO4)4(PO4)2", "space_group": "P-1", "property": "effective masses", "method": {"name": "r²SCAN+U without spin–orbit coupling or phonons, as the bare bands' conductivity masses, averaged over each edge's carriers at 300 K", "program": "The DFT code and BoltzTraP2 26.3.1"}, "notes": ["A carrier's mass is the harmonic mean over directions.", "The distance to the next band is the least at one k-point, among the states within 0.1 eV of the edge.", "A density-of-states mass is that of one band with both spins which would hold as many carriers.", "The moments are held in their order, which a real crystal may have lost at 300 K. Another order, even of nearly the same energy, can halve or double a heavy mass.", "Values are capped at 50 mₑ. A heavier mass is only rough, and the interpolation's noise can make it far too light.", "These masses can depend strongly on the U, and with the same U two codes differed by a quarter in one of our tests. Real carriers in such a crystal may hop as small polarons, which are left out.", "Coordinates of k are in the reciprocal axes of the conventional cell.", "The remaining notes are on the crystal's structure and ground state.", "In our tests on oxides of divalent Mn or Ni, the gap in r²SCAN with a U was mostly too narrow, by up to 1.8 eV.", "r²SCAN+U can choose the wrong magnetic order, or give one to a crystal that really has none."], "caution": "Some of these results are doubtful; see the notes after them.", "values": {"electron_mass_mₑ": 0.49, "electron_masses_by_direction_mₑ": {"at 5° from [110]": 0.47, "at 12° from [1−10]": 0.49, "at 8° from the normal to the ab plane": 0.52}, "electron_density_of_states_mass_mₑ": 0.31, "effective_density_of_conduction_states_at_300_K_per_cm3": 4.3e+18, "conduction_bottom_at": "Γ", "distance_to_the_next_conduction_band_of_its_spin_eV": 0.94, "distance_to_the_conduction_bottom_of_the_other_spin_eV": 0.14, "hole_mass_mₑ": 5.0, "hole_masses_by_direction_mₑ": {"along a": 1.7, "at 20° from c": "over 50", "at 3° from the normal to the ac plane": "over 50"}, "hole_density_of_states_mass_mₑ": 5.9, "effective_density_of_valence_states_at_300_K_per_cm3": 3.6e+20, "valence_top_at": "zone-boundary point k = (−0.5, 0.5, 0.5)", "distance_to_the_next_valence_band_of_its_spin_eV": 0.23, "distance_to_the_valence_top_of_the_other_spin_eV": 0.13}, "structure": {"cell": {"a": 6.622, "b": 8.063, "c": 9.748, "alpha": 104.17, "beta": 109.74, "gamma": 101.02}, "sites": [["Mn", "1a", 0, 0, 0], ["Mn", "2i", 0.0514, 0.7149, 0.513], ["Mn", "2i", 0.2815, 0.8163, 0.2821], ["Mn", "2i", 0.3876, 0.454, 0.113], ["H", "2i", 0.1808, 0.8749, 0.8099], ["H", "2i", 0.3703, 0.4217, 0.5548], ["P", "2i", 0.0828, 0.5792, 0.8259], ["P", "2i", 0.2296, 0.1419, 0.7808], ["P", "2i", 0.4157, 0.2336, 0.3759], ["O", "2i", 0.0228, 0.1655, 0.665], ["O", "2i", 0.0481, 0.5445, 0.6554], ["O", "2i", 0.1062, 0.7784, 0.9014], ["O", "2i", 0.1245, 0.5401, 0.1677], ["O", "2i", 0.2105, 0.9339, 0.7322], ["O", "2i", 0.2249, 0.185, 0.9423], ["O", "2i", 0.262, 0.0618, 0.2427], ["O", "2i", 0.2803, 0.2979, 0.476], ["O", "2i", 0.2961, 0.5346, 0.9098], ["O", "2i", 0.3849, 0.8028, 0.512], ["O", "2i", 0.4469, 0.2384, 0.7753], ["O", "2i", 0.4905, 0.3861, 0.3212]], "relaxed_in": "r²SCAN+U (U = 1.7 eV on Mn)", "starting_structure": "a measured one from the Crystallography Open Database"}, "ground_state": {"method": "r²SCAN+U", "program": "dft", "energy_above_hull_meV_per_atom": 0, "magnetic_order": "ferrimagnetic", "kind_of_order_is_decided_in_this_method": false}, "notes_on_the_results": {"notes": ["Holes, whose edge lies at the zone-boundary point k = (−0.5, 0.5, 0.5): 1.68 mₑ along a, 150 at 20° from c and 610 at 3° from the normal to the ac plane, with a harmonic mean of 4.97. Their density-of-states mass, that of one band with both spins which would hold as many carriers as all their valleys do, is 5.87 mₑ. At the edge's own wavevector, the next band of its spin lies 0.25 eV lower. Among the states within 0.1 eV of the edge, that vertical distance falls to about 0.23 eV. The other spin's edge lies about 0.13 eV lower.", "The remaining notes are on the crystal's structure and ground state.", "The magnetic order is undecided, since the lowest states are too close to rank with confidence.", "The gap depends on the order: in r²SCAN+U and on the same k-points, another state, with opposed spins and no net moment, has a gap that is 0.19 eV wider."], "on_the_method": {"known_error": "We have no test on magnets or on bands as narrow as its holes', whose masses depend strongly on the functional and the U, and whose real carriers often hop as small polarons."}}, "run_times": {"this_property": ["r²SCAN+U single point with band energies, 5 runs (41 atoms, 96 k-points, spin-polarised): from 45 s (bands at 62 k-points) to 2.5 min (bands at 301 k-points) on 16 vCPUs (AMD EPYC), summing to 10 min.", "BoltzTraP2, band interpolation and Boltzmann transport (41 atoms, 7 bands, 561 irreducible k-points): 8 s on 4 vCPUs (AMD EPYC).", "Together these used 2.7 vCPU-hours."]}}